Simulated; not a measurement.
{"material": "Hf₂Ga on c-BN(110)", "family": "contacts to nitride semiconductors", "design": {"semiconductor": "c-BN", "face": "(110)", "contact": "Hf2Ga"}, "name": "Hf₂Ga on c-BN(110)", "semiconductor": "c-BN", "semiconductor_face": "(110)", "contact": "Hf2Ga", "contact_structure": "relaxed from COD 1524524", "contact_space_group": "I4/mcm", "spin": "none, so any magnetic order is left out", "terminating_element": null, "segregated_element": null, "method": "Periodic cells of alternating semiconductor and contact, each with two interfaces and its own orientation of the contact, which takes the strain. The learned potential PET-MAD chose each cell's endings and arrangement. Our DFT code then relaxed all but the semiconductor's middle in r²SCAN (PAW, 480 eV). A barrier joins r²SCAN's Fermi level to the bulk's HSE06 band edges through the electrostatic potential in that middle, with spin–orbit coupling in the valence edge. It and the interface energy are means of the cell's two interfaces. The interface energy is against the bulk semiconductor and the strained contact, whose strain energy is the learned potential's, at the chemical potentials given, which are in the middle of any range that is left free, and against the pure element for any added atoms. That with no reservoir has each cell at the potentials that favour it least, of those that the two crystals allow. A relaxation has settled once its forces are under 0.12 eV/Å and the next step promises under 0.03 eV, or once they are under 0.35 eV/Å and two steps have gained under 0.03 eV.", "check_against_measurements": {"summary": "This method failed its comparison with measurements on such contacts. Against published electron barriers of 13 contacts on GaN and AlN, it was 1.16 eV off (root mean square), though studies of n-type and p-type layers differ by more than that among themselves. Within one study, the difference between two contacts was 1.00 eV off, which is worse than the 0.42 eV of predicting none. AlGaN₂, BN, most compounds and interface energies are unchecked. That comparison came before the search was made to favour stoichiometric faces, and a rerun of most of its cases was still worse than predicting none. The calculated gaps of GaN and AlN are 3.15 and 5.61 eV, against a measured 3.43 (Liu et al., MRS Proceedings) and 6.02 (Physical Review B 82, 075208, 2010). So these values are this method's, and aren't known to be a real contact's.", "properties": {}}, "notes": ["with one cell, the barrier is that of the arrangement found, and another search could give a different one", "every interface is clean and at 0 K; the search lets the outer 3 to 4 Å of each crystal mix, which for a reactive metal can take up most or all of the contact, as that may be only 11 Å thick", "the search is short and can miss the lowest arrangement, and the barriers have no image lowering or band bending", "the k-mesh is shifted to leave out the zone's centre, so states at a band's very edge aren't sampled; a negative barrier means that the Fermi level lies in the band, and its size is rough", "VASP supplied the band edges' small steps from the k-mesh to the true extrema, and the spin–orbit shift", "in choosing the cells, any more or less N than a stoichiometric face has was priced at whichever end of the semiconductor's range of chemical potentials favours it least"], "electron_barrier_eV": 3.26, "hole_barrier_eV": 2.52, "hse06_band_gap_eV": 5.78, "interface_energy_J_per_m2": 2.46, "interface_energy_with_no_reservoir_J_per_m2": 3.04, "values_are": "means over the cells", "cells_without_a_result": 0, "barrier_standard_error_eV": 0.27, "barrier_standard_error_is": "from the 0.27 eV by which such a contact's cells usually scatter", "chemical_potentials_against_the_elements_eV": {"B": -1.32, "N": -1.32, "Hf": -0.35, "Ga": -0.7}, "cells": [{"contact_face": "(310)", "contact_strains_percent": [2.6, -3.0], "area_angstrom2": 55.4, "formula": "B93Ga12Hf24N96", "electron_barrier_eV": 3.26, "hole_barrier_eV": 2.52, "interface_energy_J_per_m2": 2.46, "rough_electron_barriers_at_the_semiconductors_upper_and_lower_faces_from_the_field_in_its_middle_eV": [3.52, 3.0], "k_mesh": [6, 4, 1], "largest_force_eV_per_angstrom": 0.123, "relaxation_settled": true, "thickest_mixed_layer_angstrom": 0.0, "contact_atoms": 36, "contact_atoms_over_3.6_angstrom_from_the_semiconductors": 23, "structure_from_the_learned_potential": {"lattice_angstrom": [[-5.11, 0.0, 0.0], [-2.555, -10.84, 0.0], [-1.28, -2.926, 33.03]], "species": ["Hf", "Hf", "Ga", "Ga", "Hf", "Hf", "Hf", "Hf", "Ga", "Ga", "Hf", "Hf", "N", "N", "N", "N", "N", "N", "B", "B", "B", "B", "B", "B", "B", "N", "N", "N", "N", "B", "N", "B", "N", "B", "B", "N", "N", "B", "N", "N", "B", "B", "N", "N", "B", "B", "B", "B", "B", "N", "B", "N", "B", "N", "N", "B", "N", "B", "N", "B", "B", "N", "N", "N", "B", "N", "B", "N", "B", "N", "B", "N", "N", "N", "N", "N", "N", "B", "B", "B", "B", "B", "B", "N", "N", "N", "N", "N", "N", "B", "B", "B", "B", "B", "B", "N", "N", "N", "N", "N", "N", "B", "B", "B", "B", "B", "B", "N", "N", "N", "N", "N", "N", "B", "B", "B", "B", "B", "B", "N", "N", "N", "N", "N", "N", "B", "B", "B", "B", "B", "B", "N", "N", "N", "N", "N", "N", "B", "B", "B", "B", "B", "B", "N", "N", "N", "B", "B", "B", "N", "N", "B", "N", "B", "B", "B", "N", "B", "N", "N", "N", "N", "N", "B", "B", "B", "B", "B", "B", "B", "N", "B", "N", "N", "N", "N", "N", "B", "B", "N", "B", "B", "N", "N", "B", "B", "N", "N", "B", "N", "B", "B", "B", "B", "B", "N", "N", "N", "N", "N", "N", "Hf", "Hf", "Hf", "Hf", "Ga", "Ga", "Hf", "Ga", "Ga", "Hf", "Hf", "Hf", "Hf", "Hf", "Ga", "Ga", "Hf", "Hf", "Hf", "Hf", "Ga", "Ga", "Hf", "Hf"], "cartesian_positions_angstrom": [[-3.832, -0.428, -13.846], [-3.83, -4.08, -13.708], [-5.091, -6.588, -13.314], [-2.567, -6.586, -13.31], [-3.832, -9.141, -13.218], [-1.275, -2.073, -13.1], [-1.276, -4.621, -11.714], [-6.384, -8.188, -11.528], [-5.112, -10.83, -11.418], [-2.554, -10.831, -11.418], [-3.834, -2.94, -11.258], [-3.832, -6.121, -10.476], [-5.141, -4.502, -9.733], [-2.521, -4.505, -9.734], [-5.099, -8.145, -9.552], [-2.556, -8.139, -9.548], [-5.119, -0.937, -9.533], [-2.548, -0.932, -9.529], [-1.275, -5.327, -9.502], [-1.279, -1.697, -9.396], [-3.826, -8.898, -9.406], [-6.384, -8.979, -9.396], [-3.832, -1.709, -9.365], [-5.098, -3.665, -8.365], [-2.557, -3.665, -8.364], [-1.273, -2.751, -8.34], [-3.835, -9.941, -8.315], [-6.39, -6.317, -8.299], [-3.83, -2.76, -8.292], [-2.559, -10.83, -8.263], [-6.394, -9.96, -8.266], [-5.112, -10.822, -8.258], [-3.834, -6.403, -8.263], [-5.112, -7.218, -8.241], [-2.557, -7.217, -8.235], [-5.109, -4.533, -7.054], [-2.554, -4.531, -7.049], [-3.83, -5.443, -7.048], [-5.116, -0.915, -7.018], [-2.554, -0.916, -7.019], [-1.279, -1.82, -7.001], [-1.276, -5.417, -7.006], [-5.121, -8.142, -6.991], [-2.542, -8.14, -6.986], [-3.834, -1.832, -6.989], [-3.83, -9.015, -6.973], [-6.387, -9.035, -6.961], [-2.559, -3.627, -5.745], [-5.109, -3.628, -5.752], [-1.279, -2.727, -5.755], [-5.116, -10.853, -5.723], [-3.841, -9.95, -5.741], [-7.671, -10.851, -5.722], [-3.835, -2.726, -5.739], [-3.834, -6.326, -5.738], [-5.108, -7.224, -5.72], [-6.385, -6.323, -5.734], [-2.555, -7.219, -5.717], [-6.393, -9.956, -5.727], [-3.837, -5.418, -4.463], [-1.285, -1.813, -4.456], [-5.113, -4.514, -4.477], [-2.564, -0.91, -4.468], [-2.561, -4.518, -4.473], [-1.281, -5.411, -4.454], [-5.12, -0.907, -4.465], [-3.842, -1.813, -4.454], [-2.562, -8.128, -4.462], [-3.838, -9.032, -4.452], [-5.114, -8.128, -4.463], [-6.392, -9.031, -4.45], [-1.278, -2.71, -3.194], [-3.832, -9.936, -3.194], [-3.832, -2.71, -3.194], [-6.387, -9.936, -3.194], [-6.387, -6.323, -3.194], [-3.832, -6.323, -3.194], [0.0, 0.0, -3.194], [-2.555, -7.227, -3.194], [-2.555, 0.0, -3.194], [-5.11, -7.227, -3.194], [-5.11, -3.613, -3.194], [-2.555, -3.613, -3.194], [-5.11, -0.903, -1.916], [-2.555, -8.13, -1.916], [-2.555, -0.903, -1.916], [-5.11, -8.13, -1.916], [-5.11, -4.517, -1.916], [-2.555, -4.517, -1.916], [-6.387, -9.033, -1.916], [-1.278, -5.42, -1.916], [-3.832, -9.033, -1.916], [-3.832, -5.42, -1.916], [-3.832, -1.807, -1.916], [-1.278, -1.807, -1.916], [-6.387, -9.936, -0.639], [-6.387, -6.323, -0.639], [-3.832, -9.936, -0.639], [-3.832, -6.323, -0.639], [-3.832, -2.71, -0.639], [-1.278, -2.71, -0.639], [-5.11, -7.227, -0.639], [-5.11, -3.613, -0.639], [-2.555, -7.227, -0.639], [-2.555, -3.613, -0.639], [-2.555, 0.0, -0.639], [0.0, 0.0, -0.639], [-5.11, -8.13, 0.639], [-5.11, -4.517, 0.639], [-2.555, -8.13, 0.639], [-2.555, -4.517, 0.639], [-2.555, -0.903, 0.639], [-5.11, -0.903, 0.639], [-3.832, -5.42, 0.639], [-3.832, -1.807, 0.639], [-1.278, -5.42, 0.639], [-1.278, -1.807, 0.639], [-3.832, -9.033, 0.639], [-6.387, -9.033, 0.639], [-3.832, -6.323, 1.916], [-3.832, -2.71, 1.916], [-6.387, -6.323, 1.916], [-1.278, -2.71, 1.916], [-3.832, -9.936, 1.916], [-6.387, -9.936, 1.916], [-2.555, -3.613, 1.916], [-2.555, 0.0, 1.916], [-5.11, -3.613, 1.916], [0.0, 0.0, 1.916], [-2.555, -7.227, 1.916], [-5.11, -7.227, 1.916], [-2.555, -4.517, 3.194], [-2.555, -0.903, 3.194], [-5.11, -4.517, 3.194], [-5.11, -0.903, 3.194], [-2.555, -8.13, 3.194], [-5.11, -8.13, 3.194], [-1.278, -1.807, 3.194], [-3.832, -9.033, 3.194], [-3.832, -1.807, 3.194], [-6.387, -9.033, 3.194], [-1.278, -5.42, 3.194], [-3.832, -5.42, 3.194], [-1.28, -2.71, 4.465], [-3.835, -2.709, 4.468], [-6.394, -9.944, 4.46], [-5.111, -3.612, 4.456], [-2.564, -10.843, 4.461], [-5.114, -10.845, 4.464], [-6.385, -6.324, 4.466], [-3.833, -6.321, 4.474], [-2.557, -3.616, 4.458], [-3.841, -9.939, 4.459], [-2.553, -7.225, 4.46], [-5.108, -7.229, 4.461], [-1.276, -1.809, 5.729], [-5.11, -0.914, 5.736], [-3.833, -1.805, 5.727], [-2.561, -8.137, 5.731], [-5.114, -8.133, 5.736], [-5.113, -4.527, 5.741], [-2.555, -0.912, 5.742], [-2.554, -4.519, 5.746], [-6.386, -9.039, 5.728], [-3.841, -9.041, 5.73], [-1.279, -5.428, 5.742], [-3.832, -5.421, 5.744], [-2.557, -10.833, 6.984], [-5.113, -3.617, 6.988], [-2.55, -7.232, 6.999], [-1.269, -2.713, 7.012], [-2.554, -3.62, 7.009], [-3.846, -2.717, 7.003], [-3.827, -9.951, 7.012], [-6.397, -9.954, 7.006], [-3.834, -6.325, 7.029], [-6.382, -6.325, 7.028], [-5.11, -10.848, 7.037], [-5.108, -7.246, 7.041], [-5.113, -8.202, 8.253], [-1.292, -1.756, 8.256], [-3.817, -1.756, 8.25], [-2.562, -8.142, 8.268], [-2.553, -0.933, 8.277], [-6.377, -9.04, 8.269], [-3.852, -9.042, 8.275], [-2.557, -4.544, 8.3], [-5.112, -0.861, 8.316], [-6.386, -5.45, 8.338], [-5.112, -4.546, 8.348], [-3.835, -5.448, 8.34], [-5.111, -3.443, 9.355], [-2.562, -7.167, 9.423], [-2.553, -3.552, 9.45], [-2.56, -10.644, 9.457], [-1.289, -2.7, 9.505], [-3.819, -2.704, 9.496], [-6.468, -6.327, 9.613], [-3.764, -6.327, 9.616], [-3.784, -9.825, 9.653], [-6.445, -9.823, 9.652], [-5.114, -7.74, 10.391], [-2.559, -0.402, 10.516], [-2.557, -5.729, 11.343], [-2.562, -9.354, 11.511], [-1.276, -3.199, 11.524], [-3.838, -3.193, 11.519], [-5.113, -1.062, 12.906], [-3.846, -7.448, 13.14], [-6.373, -7.449, 13.14], [-5.113, -4.921, 13.19], [-5.114, -10.028, 13.435], [-2.561, -2.791, 13.862], [-2.557, -5.518, 14.963], [-2.558, -9.163, 15.1], [-1.279, -0.847, 15.424], [-3.835, -0.848, 15.427], [-5.113, -3.454, 15.677], [-5.113, -7.178, 15.753], [-5.113, -9.777, 17.134], [-2.555, -2.636, 17.276], [-3.836, -5.244, 17.463], [-1.275, -5.246, 17.464], [-2.558, -7.797, 17.717], [-5.114, -0.643, 17.984]]}, "structure_relaxed_in_r2scan": {"lattice_angstrom": [[-5.11, 0.0, 0.0], [-2.555, -10.84, 0.0], [-1.273, -3.03, 33.012]], "species": ["Hf", "Hf", "Ga", "Ga", "Hf", "Hf", "Hf", "Hf", "Ga", "Ga", "Hf", "Hf", "N", "N", "N", "N", "N", "N", "B", "B", "B", "B", "B", "B", "B", "N", "N", "N", "N", "B", "N", "B", "N", "B", "B", "N", "N", "B", "N", "N", "B", "B", "N", "N", "B", "B", "B", "B", "B", "N", "B", "N", "B", "N", "N", "B", "N", "B", "N", "B", "B", "N", "N", "N", "B", "N", "B", "N", "B", "N", "B", "N", "N", "N", "N", "N", "N", "B", "B", "B", "B", "B", "B", "N", "N", "N", "N", "N", "N", "B", "B", "B", "B", "B", "B", "N", "N", "N", "N", "N", "N", "B", "B", "B", "B", "B", "B", "N", "N", "N", "N", "N", "N", "B", "B", "B", "B", "B", "B", "N", "N", "N", "N", "N", "N", "B", "B", "B", "B", "B", "B", "N", "N", "N", "N", "N", "N", "B", "B", "B", "B", "B", "B", "N", "N", "N", "B", "B", "B", "N", "N", "B", "N", "B", "B", "B", "N", "B", "N", "N", "N", "N", "N", "B", "B", "B", "B", "B", "B", "B", "N", "B", "N", "N", "N", "N", "N", "B", "B", "N", "B", "B", "N", "N", "B", "B", "N", "N", "B", "N", "B", "B", "B", "B", "B", "N", "N", "N", "N", "N", "N", "Hf", "Hf", "Hf", "Hf", "Ga", "Ga", "Hf", "Ga", "Ga", "Hf", "Hf", "Hf", "Hf", "Hf", "Ga", "Ga", "Hf", "Hf", "Hf", "Hf", "Ga", "Ga", "Hf", "Hf"], "cartesian_positions_angstrom": [[-3.839, -0.308, -13.784], [-3.838, -3.898, -13.701], [-5.098, -6.417, -13.29], [-2.574, -6.414, -13.29], [-3.833, -8.998, -13.156], [-1.28, -1.899, -13.058], [-1.28, -4.475, -11.681], [-6.391, -7.993, -11.496], [-5.131, -10.649, -11.309], [-2.546, -10.65, -11.308], [-3.835, -2.802, -11.252], [-3.835, -6.02, -10.432], [-5.148, -4.446, -9.722], [-2.519, -4.447, -9.722], [-5.104, -8.111, -9.547], [-2.558, -8.112, -9.546], [-5.116, -0.921, -9.554], [-2.55, -0.92, -9.554], [-1.278, -5.348, -9.544], [-1.278, -1.714, -9.479], [-3.831, -8.916, -9.502], [-6.385, -8.983, -9.439], [-3.833, -1.673, -9.347], [-5.107, -3.63, -8.391], [-2.56, -3.629, -8.392], [-1.278, -2.714, -8.342], [-3.831, -9.93, -8.32], [-6.387, -6.308, -8.306], [-3.834, -2.719, -8.278], [-2.559, -10.82, -8.281], [-6.385, -9.947, -8.283], [-5.102, -10.821, -8.281], [-3.832, -6.383, -8.254], [-5.106, -7.205, -8.265], [-2.558, -7.205, -8.265], [-5.109, -4.516, -7.063], [-2.555, -4.516, -7.065], [-3.832, -5.424, -7.066], [-5.114, -0.904, -7.02], [-2.551, -0.904, -7.019], [-1.278, -1.816, -7.022], [-1.277, -5.405, -7.035], [-5.12, -8.14, -6.999], [-2.542, -8.138, -6.997], [-3.833, -1.816, -6.994], [-3.83, -9.017, -6.996], [-6.387, -9.031, -6.979], [-2.557, -3.624, -5.77], [-5.109, -3.622, -5.769], [-1.278, -2.719, -5.76], [-5.107, -10.845, -5.736], [-3.83, -9.943, -5.742], [-7.664, -10.847, -5.735], [-3.832, -2.715, -5.744], [-3.833, -6.32, -5.744], [-5.109, -7.221, -5.736], [-6.386, -6.32, -5.75], [-2.556, -7.219, -5.735], [-6.386, -9.948, -5.732], [-3.833, -5.419, -4.476], [-1.278, -1.814, -4.471], [-5.112, -4.515, -4.478], [-2.554, -0.908, -4.469], [-2.554, -4.515, -4.478], [-1.278, -5.418, -4.475], [-5.111, -0.91, -4.468], [-3.832, -1.814, -4.466], [-2.554, -8.13, -4.463], [-3.831, -9.03, -4.464], [-5.109, -8.13, -4.463], [-6.386, -9.032, -4.46], [-1.278, -2.71, -3.194], [-3.832, -9.936, -3.194], [-3.832, -2.71, -3.194], [-6.387, -9.936, -3.194], [-6.387, -6.323, -3.194], [-3.832, -6.323, -3.194], [0.0, 0.0, -3.194], [-2.555, -7.227, -3.194], [-2.555, 0.0, -3.194], [-5.11, -7.227, -3.194], [-5.11, -3.613, -3.194], [-2.555, -3.613, -3.194], [-5.11, -0.903, -1.916], [-2.555, -8.13, -1.916], [-2.555, -0.903, -1.916], [-5.11, -8.13, -1.916], [-5.11, -4.517, -1.916], [-2.555, -4.517, -1.916], [-6.387, -9.033, -1.916], [-1.278, -5.42, -1.916], [-3.832, -9.033, -1.916], [-3.832, -5.42, -1.916], [-3.832, -1.807, -1.916], [-1.278, -1.807, -1.916], [-6.387, -9.936, -0.639], [-6.387, -6.323, -0.639], [-3.832, -9.936, -0.639], [-3.832, -6.323, -0.639], [-3.832, -2.71, -0.639], [-1.278, -2.71, -0.639], [-5.11, -7.227, -0.639], [-5.11, -3.613, -0.639], [-2.555, -7.227, -0.639], [-2.555, -3.613, -0.639], [-2.555, 0.0, -0.639], [0.0, 0.0, -0.639], [-5.11, -8.13, 0.639], [-5.11, -4.517, 0.639], [-2.555, -8.13, 0.639], [-2.555, -4.517, 0.639], [-2.555, -0.903, 0.639], [-5.11, -0.903, 0.639], [-3.832, -5.42, 0.639], [-3.832, -1.807, 0.639], [-1.278, -5.42, 0.639], [-1.278, -1.807, 0.639], [-3.832, -9.033, 0.639], [-6.387, -9.033, 0.639], [-3.832, -6.323, 1.916], [-3.832, -2.71, 1.916], [-6.387, -6.323, 1.916], [-1.278, -2.71, 1.916], [-3.832, -9.936, 1.916], [-6.387, -9.936, 1.916], [-2.555, -3.613, 1.916], [-2.555, 0.0, 1.916], [-5.11, -3.613, 1.916], [0.0, 0.0, 1.916], [-2.555, -7.227, 1.916], [-5.11, -7.227, 1.916], [-2.555, -4.517, 3.194], [-2.555, -0.903, 3.194], [-5.11, -4.517, 3.194], [-5.11, -0.903, 3.194], [-2.555, -8.13, 3.194], [-5.11, -8.13, 3.194], [-1.278, -1.807, 3.194], [-3.832, -9.033, 3.194], [-3.832, -1.807, 3.194], [-6.387, -9.033, 3.194], [-1.278, -5.42, 3.194], [-3.832, -5.42, 3.194], [-1.278, -2.708, 4.468], [-3.832, -2.71, 4.467], [-6.387, -9.935, 4.467], [-5.11, -3.611, 4.467], [-2.555, -10.835, 4.467], [-5.112, -10.84, 4.472], [-6.388, -6.322, 4.472], [-3.832, -6.319, 4.475], [-2.554, -3.613, 4.469], [-3.834, -9.938, 4.465], [-2.556, -7.226, 4.473], [-5.109, -7.225, 4.475], [-1.278, -1.803, 5.74], [-5.11, -0.903, 5.739], [-3.832, -1.802, 5.737], [-2.556, -8.128, 5.742], [-5.108, -8.126, 5.742], [-5.112, -4.518, 5.75], [-2.555, -0.905, 5.741], [-2.554, -4.517, 5.749], [-6.383, -9.027, 5.744], [-3.836, -9.03, 5.743], [-1.276, -5.426, 5.761], [-3.835, -5.422, 5.764], [-2.556, -10.819, 6.996], [-5.109, -3.605, 7.002], [-2.554, -7.219, 7.017], [-1.268, -2.707, 7.013], [-2.556, -3.611, 7.015], [-3.842, -2.705, 7.012], [-3.828, -9.946, 7.013], [-6.393, -9.946, 7.012], [-3.837, -6.323, 7.041], [-6.384, -6.321, 7.042], [-5.111, -10.838, 7.042], [-5.111, -7.234, 7.054], [-5.11, -8.199, 8.252], [-1.294, -1.745, 8.271], [-3.816, -1.745, 8.271], [-2.556, -8.137, 8.263], [-2.555, -0.919, 8.274], [-6.375, -9.028, 8.281], [-3.845, -9.029, 8.281], [-2.555, -4.527, 8.303], [-5.11, -0.852, 8.319], [-6.389, -5.442, 8.361], [-5.11, -4.534, 8.347], [-3.831, -5.442, 8.36], [-5.109, -3.45, 9.362], [-2.555, -7.197, 9.465], [-2.555, -3.542, 9.457], [-2.555, -10.629, 9.447], [-1.286, -2.702, 9.504], [-3.823, -2.701, 9.503], [-6.461, -6.3, 9.623], [-3.76, -6.3, 9.624], [-3.775, -9.809, 9.668], [-6.446, -9.808, 9.668], [-5.111, -7.709, 10.379], [-2.555, -0.386, 10.499], [-2.557, -5.716, 11.35], [-2.555, -9.324, 11.537], [-1.278, -3.157, 11.518], [-3.832, -3.155, 11.519], [-5.11, -1.031, 12.987], [-3.851, -7.406, 13.19], [-6.372, -7.408, 13.192], [-5.111, -4.861, 13.216], [-5.11, -9.978, 13.477], [-2.553, -2.695, 13.896], [-2.554, -5.446, 14.931], [-2.557, -9.133, 15.116], [-1.278, -0.797, 15.491], [-3.832, -0.797, 15.492], [-5.11, -3.392, 15.712], [-5.11, -7.115, 15.758], [-5.109, -9.718, 17.184], [-2.555, -2.589, 17.296], [-3.83, -5.185, 17.462], [-1.28, -5.185, 17.461], [-2.555, -7.737, 17.729], [-5.11, -0.591, 18.045]]}}], "notes_on_the_results": {"notes": ["the search could add or remove atoms at the chemical potentials given, as if from a reservoir, and the interface energy includes what that gained; had the two crystals been their only source, with pure elements left over, the same cells would give 3.04 J/m², or less if those elements reacted in turn"]}, "run_times": ["structure search with the learned potential PET-MAD, 3 runs (205 to 225 atoms): 1,159 to 1,261 s each on 16 vCPUs (AMD EPYC).", "r²SCAN relaxation in our DFT code (225 atoms): 806 s on 16 vCPUs (AMD EPYC).", "r²SCAN single point in our DFT code (225 atoms): 1,356 s on 16 vCPUs (AMD EPYC)."]}